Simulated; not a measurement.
{"formula": "NiFeB", "space_group": "I4/mcm", "property": "random alloy", "of": {"alloy": "(Ni1-xFex)2B", "x": 0.5}, "method": {"name": "r²SCAN on a special quasirandom cell of 48 atoms, at 0 K and without the entropy of mixing", "program": "The DFT code, and icet 4.0 for the arrangement", "known_error": "We have no test on such alloys, and in our tests on eight alloys of two metals, the mixing energy missed the measured or fitted one by 17 meV per atom on average, and by 48 in Cu–Au."}, "notes": ["In our tests on metals, r²SCAN made strong magnets' moments 14% too large on average, and gave moments to many that have no magnetic order, which can also shift a mixing energy.", "r²SCAN puts the magnetic metals Cr, Fe and Co too low in energy beside many of their compounds, so one that has been made can seem unstable, most of all where that element is among its competing phases. In our tests, the formation energies of CoSb, Co₂P, Zr₂Co, HfCo₂, FeGe, FeSi and Cr₃Si lay about 0.1 to 0.2 eV per atom above measured ones, but those of Pt's alloys with Cr or Fe (CrPt₃, FePt, FePt₃ and Fe₃Pt) lay about as far below."], "values": {"mixing_energy_meV_per_atom": 40.0, "interaction_parameter_eV_per_shared_site": 0.24, "formation_energy_eV_per_atom": -0.226, "net_spin_moment_μB_per_atom": 0.87, "mean_sizes_of_spin_moments_in_atomic_spheres_μB": {"Fe": 2.46, "Ni": 0.3, "B": 0.09}, "density_g_per_cm3": 7.81, "volume_Å3_per_atom": 8.88, "volume_above_vegards_law_percent": 0.6}, "structure": {"cell": {"a": 5.037, "c": 4.201}, "sites": [[{"Ni": 0.5, "Fe": 0.5}, "8h", 0.1667, 0.6667, 0], ["B", "4a", 0, 0, 0.25]], "relaxed_in": "r²SCAN", "starting_structure": "one between the relaxed Ni2B and Fe2B, both begun in the structure of Ni2B, which is a measured one from the Crystallography Open Database"}, "ground_state": {"method": "r²SCAN", "program": "dft", "energy_above_hull_meV_per_atom": 40}, "notes_on_the_results": {"notes": ["The mixing energy takes the end members on the cell's own k-points, and would be 40.0 meV per atom with them on their usual meshes. In our tests on small cells of metals, the k-points left errors of up to 4 meV per atom in the mixing energy.", "The cell's spins were started in the ferromagnetic order that was found for Fe2B. No other start was tried, so a lower state may exist, and a real alloy's spins may be disordered. The mixing energy is taken from each end member's own lowest state, which for Ni2B has no moments.", "The structure is the supercell's average, in Ni2B's symmetry, and the atoms lie up to 0.10 Å from its sites. A learned potential took the relaxation's first steps, and DFT finished it.", "The formation energy is relative to ferromagnetic bcc Fe, ferromagnetic fcc Ni and α-rhombohedral B.", "Another structure of this formula, one from the Materials Project in space group Fmmm, lies 15 meV per atom above the crystal."]}, "run_times": {"this_property": ["r²SCAN single point, 26 runs: from 5 s (6 atoms, 9×9×9 k-mesh, light settings) to 16 s (6 atoms, 12×12×12 k-mesh, spin-polarised) on 4 vCPUs (AMD EPYC), summing to 4.5 min.", "r²SCAN single point, 3 runs (spin-polarised): from 10 s (12 atoms, 768 k-points) to 5.9 min (48 atoms, 6×6×6 k-mesh) on 16 vCPUs (AMD EPYC), summing to 6.2 min.", "r²SCAN relaxation (6 atoms, 9×9×9 k-mesh, 9 steps): 11 s on 4 vCPUs (AMD EPYC).", "r²SCAN relaxation, 5 runs (spin-polarised): from 10 s (6 atoms, 9×9×9 k-mesh, 6 steps) to 7.4 min (48 atoms, 5×5×5 k-mesh, 5 steps) on 16 vCPUs (AMD EPYC), summing to 8.2 min.", "r²SCAN single point with band energies (6 atoms, 864 k-points, bands at 349 k-points): 18 s on 4 vCPUs (AMD EPYC).", "r²SCAN single point with band energies (6 atoms, 12×12×12 k-mesh, bands at 349 k-points, spin-polarised): 11 s on 16 vCPUs (AMD EPYC).", "The learned potential PET-OMat, first guess at the structure, which DFT may not use (6 atoms): 10 s on 4 vCPUs (AMD EPYC).", "The learned potential PET-OMat, relaxations of the shaken end members, with the choice of their supercell (48 atoms): 21 s on 4 vCPUs (AMD EPYC).", "icet and the learned potential PET-OMat, search for a special quasirandom structure, and its relaxation to start DFT from (48 atoms): 24 s on 4 vCPUs (AMD EPYC).", "Together these used 4.3 vCPU-hours.", "Its runs, timed or not, include those on its pure end members."]}}